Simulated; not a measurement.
{"formula": "Sr2Ru2Ge2C", "space_group": "C2/m", "property": "Mössbauer parameters", "of": {"nucleus": "99Ru"}, "method": {"name": "r²SCAN", "program": "dft", "known_error": "In our tests its isomer shifts missed 11 measured ones by 0.06 mm/s on average, of a range of 1.9."}, "notes": ["The parameters are for atoms at rest. Velocities are for the γ ray of 89.4 keV. The coupling is eQVzz, for the excited level's tabulated quadrupole moment Q of +231 mb (Stone, IAEA, INDC(NDS)-0833, 2021).", "The isomer shift is against Ru metal, from the density at the nucleus by a straight line that is fitted to the measured shifts of 11 sites. Four of those are complex ions, which we calculated in salts of our own choice. We haven't compared this nucleus's calculated couplings with measured ones.", "Where the asymmetry is near 1, the signs and Vzz's axis say little."], "structure": {"cell": {"a": 11.395, "b": 4.23, "c": 7.451, "beta": 127.21}, "sites": [["Sr", "4i", 0.4392, 0, 0.6948], ["Ru", "4i", 0.189, 0, 0.0796], ["Ge", "4i", 0.1831, 0, 0.7434], ["C", "2a", 0, 0, 0]], "relaxed_in": "r²SCAN", "starting_structure": "a calculated one from the Alexandria database"}, "values": {"sites": {"Ru": {"isomer_shift_mm_per_s": -0.15, "quadrupole_coupling_mm_per_s": 0.17, "Vzz_1e21_V_per_m2": 2.24, "asymmetry": 0.86, "Vzz_axis": "at 27° to its shortest bond (to C)"}}}, "ground_state": {"method": "r²SCAN", "program": "dft", "energy_above_hull_meV_per_atom": 0, "magnetic_order": "none"}, "notes_on_the_results": {"notes": ["By Löwdin's projections, Ru's d orbitals hold 7.31 electrons, and dxy + dx²−y² − (dxz + dyz)/2 − dz² is +0.16, with z along the axis of Vzz. These counts move charge from anions to cations, so they compare only between sites with like neighbours, and to about 0.03 electron. A positive imbalance makes Vzz more positive, but uneven p orbitals, which aren't counted, often outweigh it."]}, "run_times": {"this_property": ["r²SCAN single point with electric field gradients, 2 runs (7 atoms): 13 s (1,350 k-points) and 24 s (2,880 k-points) on 16 vCPUs (AMD EPYC).", "r²SCAN single point (7 atoms, 672 k-points): 16 s on 16 vCPUs (AMD EPYC).", "Together these used 14 vCPU-minutes."]}}